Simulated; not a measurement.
{"formula": "Rh2FeSn", "space_group": "I4/mmm", "property": "band gap", "method": {"name": "HSE06, without phonons or spin–orbit coupling", "program": "dft", "known_error": "In our tests HSE06 closed several narrow gaps, of up to 0.3 eV, and an optical one of 0.75 eV. A zero can also be false where the real crystal has a lower symmetry."}, "notes": ["The remaining notes are on the crystal's structure and ground state.", "r²SCAN can give a metal moments that are too large, or that the real one lacks, and can choose the wrong order."], "caution": "The crystal's structure or ground state is in some doubt; see the notes after the results.", "values": {"band_gap_eV": 0.0}, "structure": {"cell": {"a": 4.134, "c": 6.99}, "sites": [["Rh", "4d", 0, 0.5, 0.25], ["Fe", "2a", 0, 0, 0], ["Sn", "2b", 0, 0, 0.5]], "relaxed_in": "r²SCAN", "starting_structure": "a calculated one from the Materials Project"}, "ground_state": {"method": "r²SCAN", "program": "dft", "energy_above_hull_meV_per_atom": 0, "band_gap_eV": 0.0, "band_gap_with_spin_orbit_eV": 0.0, "magnetic_order": "ferromagnetic"}, "notes_on_the_results": {"notes": ["Neither spin has a gap at the Fermi level in HSE06.", "The remaining notes are on the crystal's structure and ground state.", "Learned potentials relaxed some other structures of this formula and put them higher, and DFT didn't calculate them, so one may still be lower."]}, "run_times": {"this_property": ["HSE06 single point with band energies (4 atoms, 245 k-points, bands at 12 k-points, spin-polarised): 2.5 min on 16 vCPUs (AMD EPYC).", "HSE06 single point (4 atoms, 245 k-points, spin-polarised): 36 s on 16 vCPUs (AMD EPYC).", "Together these used 49 vCPU-minutes."]}}